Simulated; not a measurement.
{"formula": "Nb2VO6", "space_group": "P4_2/mnm", "property": "relaxed structure and formation energy", "method": {"name": "r²SCAN+U (U = 1 eV on V)", "program": "dft", "known_error": "On oxides and halides with a U in our tests, it missed measured formation enthalpies by 0.03 eV per atom and volumes by 1% on average. Its competing phases and elements may have used any of our builds. Put on one zero, their energies agreed within 0.13 meV per atom in nine of ten, but about one magnetic run in fifty ended in another state."}, "notes": ["A learned potential took the relaxation's first steps, and DFT finished it. No distortion of lower symmetry was looked for, except any that an order of spins or orbitals brings, so the crystal may be unstable against one.", "The hull is built from a list of measured and predicted phases of these elements, in the same method. Most of those were relaxed by a learned potential and then loosely by DFT, which in a few left the potential's cell as it was.", "The energies of the metals with a U, and of O₂, F₂ and Cl₂, each have a shift that is fitted to measured formation enthalpies.", "A label such as O1 counts that element's sites, in the structure's order.", "The formation energy is relative to bcc Nb, V's fitted energy and O₂'s fitted energy.", "Its gap is called direct or indirect in the zone of the magnetic cell, which is twice as large as the crystal's primitive cell and folds its bands.", "In our tests on oxides, the gap in r²SCAN with a U missed measured ones by 0.5 eV on average, and was about as often too wide as too narrow.", "r²SCAN+U can choose the wrong magnetic order, or give one to a crystal that really has none."], "caution": "Some of these results are doubtful; see the notes after them.", "values": {"formation_energy_eV_per_atom": -2.873, "energy_above_hull_meV_per_atom": 0, "band_gap_eV": 0.32, "gap_is_direct": false, "least_direct_gap_eV": 0.35, "density_g_per_cm3": 5.32, "volume_Å3_per_atom": 11.55, "magnetic_order": "antiferromagnetic", "kind_of_order_is_decided_in_this_method": true, "net_moment_μB_per_formula_unit": 0.0, "dimensions_of_bonding": 3, "is_polar": false, "nearest_neighbours_Å": {"Nb–O": 1.98, "V–O": 2.1}, "neighbours": {"Nb": "6 O (2 at 1.98 and 4 at 2.00 Å) [NbO₆ octahedron, angles 79 to 96°]", "V": "6 O at 2.10 Å [VO₆ octahedron, angles 82 to 98°]", "O1": "2 Nb at 2.00 Å and 1 V at 2.10 Å", "O2": "2 Nb at 1.98 and 2.00 Å and 1 V at 2.10 Å"}, "shortest_distances_of_other_pairs_Å": {"Nb–V": 3.01, "Nb–Nb": 3.09}, "lowest_mixture_of_other_formulas": [{"formula": "NbVO4", "space_group": "C2/m", "share_of_atoms": 0.667, "formation_energy_eV_per_atom": -2.834, "structure_is_from": "OQMD"}, {"formula": "NbO2", "space_group": "I4_1/a", "share_of_atoms": 0.333, "formation_energy_eV_per_atom": -2.891, "structure_is_from": "the Materials Project"}], "energy_above_that_mixture_meV_per_atom": -20}, "structure": {"cell": {"a": 4.778, "c": 9.104}, "sites": [["Nb", "4e", 0, 0, 0.3302], ["V", "2a", 0, 0, 0], ["O", "4f", 0.3111, 0.3111, 0], ["O", "8j", 0.2966, 0.2966, 0.3259]], "relaxed_in": "r²SCAN+U (U = 1 eV on V)", "before_relaxation": {"source": "a guess, made by putting other elements into another crystal's structure, and relaxing or resizing it with learned potentials", "space_group": "P4_2/mnm", "cell": {"a": 4.793, "c": 9.1}, "sites": [["Nb", "4e", 0, 0, 0.3302], ["V", "2a", 0, 0, 0], ["O", "4f", 0.3039, 0.3039, 0], ["O", "8j", 0.2993, 0.2993, 0.3314]]}}, "notes_on_the_results": {"notes": ["Through its 6 O, Nb shares edges with 1 Nb and 1 V, and corners with 4 Nb (Nb–O–Nb 135°) and 4 V. Through its 6 O, V shares edges with 2 Nb, and corners with 8 Nb.", "Another structure of this formula, one from our own calculations in space group P2_1/c, lies 2 meV per atom below the crystal, which counts as a tie, and has nearly the same volume.", "The relaxed crystal is itself among the listed phases, one built by analogy with a form of Ta₂VO₆.", "Occupations of the d shells' natural orbitals, out of 1 for each spin, with U = 1 eV on V: V, majority 0.92, 0.90, 0.88, 0.17, 0.16 and minority 0.15, 0.14, 0.05, 0.04 × 2.", "The electrons with a U may settle in several states, and this is the lowest that a search found in this cell."]}, "run_times": {"relaxation_and_ground_state": ["The learned potential PET-OMat, first guess at the structure, which DFT may not use (18 atoms): 5 s on 4 vCPUs (AMD EPYC).", "r²SCAN+U single point, 8 runs: from 10 s (18 atoms, 128 k-points, light settings) to 31 s (36 atoms, 12 k-points, spin-polarised, light settings) on 4 vCPUs (AMD EPYC), summing to 2.5 min.", "r²SCAN+U single point, 7 runs (spin-polarised): from 10 s (18 atoms, 128 k-points, light settings) to 73 s (36 atoms, 216 k-points) on 16 vCPUs (AMD EPYC), summing to 3.2 min.", "r²SCAN+U search for the lowest filling of the orbitals, 2 runs (spin-polarised, light settings): 13 s (18 atoms, 18 k-points) and 29 s (36 atoms, 12 k-points) on 4 vCPUs (AMD EPYC).", "r²SCAN+U relaxation (18 atoms, 192 k-points, spin-polarised, 7 steps): 11 s on 16 vCPUs (AMD EPYC).", "r²SCAN+U single point with band energies, 2 runs (36 atoms, 216 k-points, spin-polarised): 73 s (bands at 18 k-points) and 1.8 min (bands at 62 k-points) on 16 vCPUs (AMD EPYC).", "Together these used 1.9 vCPU-hours."]}}